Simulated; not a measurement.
{"formula": "Fe2Ru4GaAl", "space_group": "P4/mmm", "property": "electric field gradients and quadrupole couplings", "method": {"name": "r²SCAN", "program": "dft", "known_error": "In our tests on 74 crystals, none a known magnet or with a U, 83 quadrupole couplings lay typically 10% from the measured ones, but small ones can be far off, and in four salts with nearly degenerate d orbitals Fe's Mössbauer splittings were mostly 1.6 to 3 times too large."}, "notes": ["The gradients are for atoms at rest. Vzz is the tensor's principal value of largest size. A coupling is the size of eQVzz/h, for the isotope's tabulated quadrupole moment Q (Stone, IAEA, INDC(NDS)-0833, 2021). A site's number counts its element's sites in the structure's order.", "The remaining notes are on the crystal's structure and ground state.", "r²SCAN can give a metal moments that are too large, or that the real one lacks, and can choose the wrong order."], "caution": "The crystal's structure or ground state is in some doubt; see the notes after the results.", "values": {"sites": {"Fe1": {"Vzz_1e21_V_per_m2": 0.89, "asymmetry": 0.25}, "Fe2": {"Vzz_1e21_V_per_m2": -0.82, "asymmetry": 0.63}, "Ru": {"Vzz_1e21_V_per_m2": 1.09, "asymmetry": 0.78, "isotope": "101Ru", "quadrupole_coupling_size_MHz": 12.2, "highest_NQR_line_MHz": 3.33}, "Ga": {"Vzz_1e21_V_per_m2": 0.35, "asymmetry": 0.46, "isotope": "69Ga", "quadrupole_coupling_size_MHz": 1.44, "highest_NQR_line_MHz": 0.743}, "Al": {"Vzz_1e21_V_per_m2": 0.11, "asymmetry": 0.61, "Vzz_axis": "at 58° to its shortest bond (to Ru)", "isotope": "27Al", "quadrupole_coupling_size_MHz": 0.401, "highest_NQR_line_MHz": 0.113}}}, "structure": {"cell": {"a": 4.204, "c": 5.948}, "sites": [["Fe", "1a", 0, 0, 0], ["Fe", "1d", 0.5, 0.5, 0.5], ["Ru", "4i", 0, 0.5, 0.249], ["Ga", "1b", 0, 0, 0.5], ["Al", "1c", 0.5, 0.5, 0]], "relaxed_in": "r²SCAN", "starting_structure": "a calculated one from the Open Quantum Materials Database"}, "ground_state": {"method": "r²SCAN", "program": "dft", "energy_above_hull_meV_per_atom": 0, "magnetic_order": "antiferromagnetic"}, "notes_on_the_results": {"notes": ["By Löwdin's projections, Al's p orbital along the axis of Vzz holds 0.81 electrons, and the two across it 0.81 each on average. These counts move charge from anions to cations, so they compare only between sites with like neighbours, and to about 0.03 electron. In our tests an imbalance of under 0.2 electron followed the gradient poorly.", "At Fe1, Fe2, Ru and Ga, a coarser mesh of k-points may change the gradient by up to a quarter, or by 0.04 × 10²¹ V/m² where it is small.", "The gradients are those of the magnetic state, whose order, uneven filling of the orbitals or slight distortion can give a site a gradient or an asymmetry that the structure's symmetry forbids. Where it makes a site's atoms differ, the largest is given. Vzz runs from −0.70 to +1.09 at Ru. An NQR line leaves out the hyperfine field of that order, which would split it.", "The remaining notes are on the crystal's structure and ground state.", "In its magnetic order, a distortion strains the crystal by up to 0.2%, which is averaged out in the structure that is given."]}, "run_times": {"this_property": ["r²SCAN single point with electric field gradients, 2 runs (16 atoms, spin-polarised): 45 s (420 k-points) and 99 s (960 k-points) on 16 vCPUs (AMD EPYC).", "r²SCAN single point (16 atoms, 420 k-points, spin-polarised): 51 s on 16 vCPUs (AMD EPYC).", "Together these used 52 vCPU-minutes."]}}